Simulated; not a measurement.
{"formula": "Na2As2Se5", "space_group": "C2/m", "property": "band gap", "method": {"name": "HSE06, without phonons or spin–orbit coupling, but for the values that name the coupling", "program": "dft", "known_error": "In our tests on 27 semiconductors to which it gave under 1 eV, HSE06 missed the measured gap by 0.2 eV on average."}, "notes": ["HSE06's band edges were sought on its k-mesh, at points where the ground state's bands lie at or near their edges, and where its own levels pointed to a narrower gap. So a place that symmetry doesn't fix is usually taken from those bands, and is only rough.", "Coordinates of k are in the reciprocal axes of the conventional cell."], "values": {"band_gap_eV": 0.61, "gap_type": "indirect", "valence_top_at": "near k = (0.98, 0.44, −0.41)", "conduction_bottom_at": "near k = (0.06, 0.42, −0.49)", "least_direct_gap_eV": 0.67, "least_direct_gap_at": "near k = (0.27, 0.42, −0.47)", "band_gap_with_spin_orbit_eV": 0.59}, "structure": {"cell": {"a": 15.722, "b": 5.375, "c": 5.784, "beta": 105.99}, "sites": [["Na", "4i", 0.4027, 0, 0.1115], ["As", "4i", 0.1771, 0, 0.3701], ["Se", "2a", 0, 0, 0], ["Se", "4i", 0.1663, 0, 0.9574], ["Se", "4i", 0.3401, 0, 0.5596]], "relaxed_in": "r²SCAN+rVV10", "starting_structure": "a calculated one from the Alexandria database"}, "ground_state": {"method": "r²SCAN+rVV10", "program": "dft", "energy_above_hull_meV_per_atom": 106, "band_gap_eV": 0.38, "magnetic_order": "none"}, "notes_on_the_results": {"notes": ["At their nearest, the two edges' k-points lie 0.18 Å⁻¹ apart.", "The gap with spin–orbit coupling is HSE06's, less the 0.02 eV that the coupling takes from the gap in r²SCAN on this structure."]}, "run_times": {"this_property": ["HSE06 single point with band energies (9 atoms, 60 k-points, bands at 8 k-points): 44 s on 16 vCPUs (Intel Xeon).", "r²SCAN single point, 2 runs (9 atoms): 12 s (48 k-points) and 14 s (200 k-points) on 4 vCPUs (Intel Xeon).", "r²SCAN single point with band energies (9 atoms, 96 k-points, bands at 156 k-points): 19 s on 16 vCPUs (Intel Xeon).", "r²SCAN single point with band energies, 5 runs (9 atoms, 96 k-points): from 17 s (bands at 55 k-points) to 32 s (bands at 44 k-points) on 4 vCPUs (Intel Xeon), summing to 2.0 min.", "r²SCAN+SOC single point with band energies (9 atoms, 60 k-points, with a search for the band edges over many further k-points): 8 s on 16 vCPUs (Intel Xeon).", "Together these used 29 vCPU-minutes.", "Of these, the runs added for a study of the band edges with spin–orbit coupling (methods run: r²SCAN, r²SCAN+SOC) used 17 vCPU-minutes.", "A calculation may also rest on runs that weren't added for it."]}}